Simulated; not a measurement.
{"formula": "Tl3Sc3PaS8", "space_group": "R-3m", "property": "lattice thermal conductivity", "of": {"temperature_K": 300}, "method": {"name": "the phonons' Boltzmann equation with three-phonon, four-phonon and isotope scattering but none by spins, and wave-like tunnelling between branches, on forces from r²SCAN+rVV10", "program": "The DFT code, phono3py 4.13 and FourPhonon 1.3, with our own scripts for the force constants", "known_error": "In our test of r²SCAN near 300 K on 44 crystals that are bonded in three dimensions, it lay typically 13% above single crystals' measured values and 50% above polycrystals', and one in ten was off by a factor of 2. None of those was a metal or a magnet, or held hydrogen."}, "notes": ["The crystal is taken as perfectly ordered, and any mixing of its elements on one kind of site, as in a solid solution, would usually lower the conductivity, and greatly if their masses differ widely.", "The conductivity is a mean over directions, for the perfect lattice as it is at 0 K, whether or not that survives to this temperature.", "The force constants were fitted to the forces in 42 randomly displaced supercells, without the long-range forces of Born charges, for which the crystal's gap in r²SCAN+rVV10 is too narrow.", "The strongest bonds set the cubic forces' share, which says little of a loosely held atom.", "The carriers' medians are weighted by the heat that each mode carries, and that of the free path needn't be the product of the other two. These medians follow whichever modes still carry the heat, so more scattering can raise them.", "The carriers' speed along a direction is only its part that way, and the figures that name no direction are of the mean.", "Branches are counted from the lowest at each wavevector.", "The phonons' mesh has 441 wavevectors, and a listed mode's share of the heat is that of all its equivalent wavevectors together. The modes nearest Γ also stand for the longer waves that the mesh misses, so their shares, and those of the lowest frequencies, depend on the mesh. The four-phonon rates are sampled at random, so the lifetime and share of a mode that is scattered mostly that way can be far off.", "Tunnelling between branches is in the conductivity, and is left out of the shares of the heat and of the medians.", "The heat capacity and the diffusivity too are the vibrations' alone.", "Pa is taken as one isotope, and the defects that radioactive decay leaves in a real crystal, which lower its conductivity, are left out.", "Wavevectors q are in the reciprocal axes of the conventional cell.", "The vibrations are calculated without spin–orbit coupling, which can shift them with such heavy atoms.", "The remaining notes are on the crystal's structure and ground state.", "Few compounds of Pa have been made, so a missing competing phase is likelier than usual.", "A partly filled 5f shell has several states in r²SCAN, and a calculation can end in one that is up to 0.1 eV per atom above the lowest, with another gap and another ranking of the magnetic orders.", "r²SCAN puts the filled 5f levels of protactinium too high and the empty ones too low, so the real gap may be much wider than r²SCAN's.", "The ground state's band edges weren't searched for again with spin–orbit coupling, so its gap with that may be too wide. The ground state's two gaps alone don't show whether spin–orbit coupling has inverted the bands.", "With spin–orbit coupling a gap in r²SCAN+rVV10 is usually too narrow, unless the bands are inverted, so it needn't be nearer the real one than the gap without.", "r²SCAN+rVV10 can choose the wrong magnetic order, or give one to a crystal that really has none."], "caution": "Some of these results are doubtful; see the notes after them.", "values": {"conductivity_W_per_m_K": 1.3, "conductivity_by_axis_W_per_m_K": {"a": 1.6, "b": 1.6, "c": 0.64}, "isotopically_pure_conductivity_W_per_m_K": 1.3, "conductivity_in_100_nm_grains_W_per_m_K": 1.1, "conductivity_by_axis_within_one_100_nm_grain_W_per_m_K": {"a": 1.4, "b": 1.4, "c": 0.53}, "frequency_below_which_heat_is_carried_in_100_nm_grains_cm-1": {"50%": 70, "90%": 249}, "percent_of_heat_by_the_lowest_three_branches_in_100_nm_grains": 25, "lattice_thermal_diffusivity_mm2_per_s": 0.81, "isochoric_heat_capacity_MJ_per_m3_K": 1.54, "heat_carriers": {"median_free_path_nm": 7.7, "median_speed_km_per_s": 1.6, "median_lifetime_ps": 5.4, "percent_of_heat_capacity_that_carries_half_the_heat": 4.0}, "heat_carriers_along_the_best_direction": {"median_speed_km_per_s": 1.2, "median_lifetime_ps": 4.9, "percent_of_heat_capacity_that_carries_half_the_heat": 2.4}, "heat_carriers_along_the_worst_direction": {"median_speed_km_per_s": 1.0, "median_lifetime_ps": 11, "percent_of_heat_capacity_that_carries_half_the_heat": 0.45}, "frequency_below_which_heat_is_carried_cm-1": {"50%": 64, "90%": 238}, "percent_of_heat_by_frequency_cm-1": {"0 to 50": 39, "50 to 100": 29, "100 to 150": 11, "150 to 200": 7, "200 to 250": 6, "250 to 300": 6, "over 300": 3}, "percent_of_heat_by_branch": {"1": 9, "2": 15, "3": 7, "4": 3, "5": 0, "6": 1, "7 to 45": 64}, "modes_that_carry_the_most_heat": [{"branch": 2, "at": "q = (1/7, 0, 0)", "equivalent_wavevectors": 6, "frequency_cm-1": 17, "speed_km_per_s": 2.0, "lifetime_ps": 35, "percent_of_heat": 4.1}, {"branch": 2, "at": "q = (0, 1/7, 1/3)", "equivalent_wavevectors": 6, "frequency_cm-1": 17, "speed_km_per_s": 1.7, "lifetime_ps": 56, "percent_of_heat": 3.8}, {"branch": 3, "at": "q = (1/7, 0, 0)", "equivalent_wavevectors": 6, "frequency_cm-1": 26, "speed_km_per_s": 2.4, "lifetime_ps": 15, "percent_of_heat": 2.5}, {"branch": 3, "at": "q = (0, 0, 1/3)", "equivalent_wavevectors": 2, "frequency_cm-1": 17, "speed_km_per_s": 3.4, "lifetime_ps": 31, "percent_of_heat": 2.3}, {"branch": 1, "at": "q = (0, 1/7, 1/3)", "equivalent_wavevectors": 6, "frequency_cm-1": 16, "speed_km_per_s": 1.6, "lifetime_ps": 30, "percent_of_heat": 1.8}, {"branch": 4, "at": "q = (1/7, 0, 1/3)", "equivalent_wavevectors": 6, "frequency_cm-1": 28, "speed_km_per_s": 2.2, "lifetime_ps": 10, "percent_of_heat": 1.1}, {"branch": 1, "at": "q = (1/7, 0, 0)", "equivalent_wavevectors": 6, "frequency_cm-1": 14, "speed_km_per_s": 1.8, "lifetime_ps": 12, "percent_of_heat": 1.1}, {"branch": 2, "at": "q = (1/7, 0, 1/3)", "equivalent_wavevectors": 6, "frequency_cm-1": 21, "speed_km_per_s": 1.9, "lifetime_ps": 14, "percent_of_heat": 1.1}], "heat_capacity_weighted_anharmonic_linewidth_percent_of_frequency": 2.2, "cubic_forces_at_classical_thermal_displacements_percent_of_harmonic": 18, "four_phonon_percent_of_heat_carrying_phonons_scattering": 21, "tunnelling_percent_of_conductivity": 15}, "structure": {"cell": {"a": 7.637, "c": 22.379}, "sites": [["Tl", "9d", 0.5, 0, 0.5], ["Sc", "9e", 0.5, 0, 0], ["Pa", "3a", 0, 0, 0], ["S", "6c", 0, 0, 0.2709], ["S", "18h", 0.1602, 0.8398, 0.602]], "relaxed_in": "r²SCAN+rVV10", "starting_structure": "a calculated one from the Alexandria database"}, "ground_state": {"method": "r²SCAN+rVV10", "program": "dft", "energy_above_hull_meV_per_atom": 38, "magnetic_order": "antiferromagnetic", "kind_of_order_is_decided_in_this_method": false}, "notes_on_the_results": {"notes": ["Those differ slightly, which adds to the error of any difference between the runs, and can by itself fail a check.", "The forces are those of the antiferromagnetic state that was calculated, at 0 K. Its spins then have less symmetry than the crystal, so the fit averages the force constants over their domains, and misses the harmonic forces by 2.0%. Heat that the spins carry is left out, and so is their scattering of phonons. That scattering would lower the lattice's part, above all where the spins are disordered. In our test at 300 K, MnF₂, MnO and MnTe, and NiO and Fe₂O₃ with a U, came out at 0.7 to 1.4 times their measured conductivities, but Cr₂O₃ at 3.4 times.", "The conductivity would be 34% higher without four-phonon scattering, and unchanged in the relaxation-time approximation.", "Our own correction for the longest sound waves, which phono3py's mesh samples poorly, gives 7% of the conductivity.", "The grains' walls are taken to scatter every phonon. The conductivity in grains includes 0.19 W/(m K) of tunnelling, which was calculated again with the walls' scattering added to the modes' widths. The values by axis within one grain include tunnelling.", "Tunnelling isn't calculated again for the mean values without four-phonon scattering and with one isotope of each element, but is held at 0.19 W/(m K).", "By the fitted force constants, the lowest optical mode at Γ is 25 cm⁻¹, moving the atoms mostly perpendicular to c, with 100% of its kinetic energy on Tl; and the lowest mode of the waves that double the cell, at q = (0, 0, 3/2), is 25 cm⁻¹, moving the atoms mostly perpendicular to c, with 100% of its kinetic energy on Tl. Under 40 cm⁻¹ the fit can be off by tens of cm⁻¹, and can hide a weak instability. A mode can be low because its atoms are heavy, so these shares needn't show which atom is held most loosely.", "A separate calculation of its harmonic spectrum, by frozen waves, found no imaginary mode at its own wavevectors.", "The remaining notes are on the crystal's structure and ground state.", "The ground state's moments on protactinium are the spins alone, without the orbital moments that spin–orbit coupling brings. The real moments on protactinium, and their order, may be quite different, or they may vanish.", "The magnetic order is undecided, since the states that were compared may fill their orbitals differently."]}, "run_times": {"this_property": ["Drawing of randomly displaced supercells: 2 s on 4 vCPUs (AMD EPYC).", "r²SCAN+rVV10 single point, 42 runs (spin-polarised): from 3.6 min (150 atoms, 2×2×2 k-mesh) to 23 min (120 atoms, 18 k-points) on 16 vCPUs, summing to 6.2 h.", "r²SCAN+rVV10 single point, 2 runs (150 atoms, 18 k-points, spin-polarised): 11 min each on 32 vCPUs (Intel Xeon).", "r²SCAN+rVV10 single point, 3 runs (spin-polarised): from 24 min (120 atoms, 2×2×2 k-mesh) to 49 min (150 atoms, 2×2×2 k-mesh) on 32 vCPUs (Intel Xeon), summing to 1.9 h.", "r²SCAN+rVV10 single point (150 atoms, 6 k-points, spin-polarised): 2.8 h on 16 vCPUs (Intel Xeon).", "phono3py and FourPhonon, phonon Boltzmann transport with three-phonon scattering and randomly sampled four-phonon processes, after a fit of force constants to given forces (15 atoms, 441 three-phonon q-points): 2.4 min on 16 vCPUs (Intel Xeon).", "Together these used 219 vCPU-hours."]}}